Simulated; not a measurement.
{"reaction": "SnMe2(NH2)2 → SnMe(NH2)2 + Me", "what": "Loss of Me from diamidodimethyltin as a radical, in the gas", "ligands": {"Me": "methyl", "NH2": "amido"}, "about": "Each species is calculated as one uncharged molecule in vacuum, in its lowest form found, whatever its form in a real solid, liquid or vapour. Molecules are chosen to fill series, and some have never been made.", "series": ["Loss of Me from MMe2(NH2)2 as a radical, in the gas", "Loss of X from Sn(NH2)2X2 as a radical, in the gas", "Loss of Me from SnMe2Z2 as a radical, in the gas", "Loss of Me from SnMeₙ(NH2)₄₋ₙ as a radical, in the gas"], "method": {"program": "The DFT code, in Gaussian basis sets, with all electrons and scalar relativity (X2C).", "structures": "Shapes, conformers and spins were searched with the learned potential OrbMol-v2. The lowest few of each spin were then relaxed in PBE0-D3(BJ), which also gave the harmonic vibrations. That used x2c-TZVPPall on C and H, and the energies' basis on other atoms.", "energies": "Single points on those structures, each with a search for lower electronic states, in x2c-TZVPPall (quadruple zeta from K on) with added diffuse functions, and with no counterpoise correction. Open shells are unrestricted, and so is a singlet where that lowers it. Each species has the spin that is lowest in ωB97M-V, which is the main method. ωB97M(2) is a double hybrid.", "CCSD(T)": "On restricted Hartree–Fock orbitals, in x2c-TZVPPall, plus MP2's change on going to x2c-QZVPPall with added diffuse functions. Hf to Hg instead have cc-pwCVTZ-PP and cc-pwCVQZ-PP, with core potentials. The valence is correlated, with any shells just under it, and the rest is frozen. It isn't extrapolated to a complete basis.", "thermal_terms": "An ideal gas at 1 bar, of rigid rotors with PBE0-D3(BJ)'s unscaled harmonic vibrations. The entropy of modes under about 100 cm⁻¹ is damped by Grimme's formula. Only one conformer counts, so entropies and free energies of floppy molecules are rough. All the methods share these terms, and the spin–orbit shift.", "charges_and_bond_orders": "Intrinsic charges and spin populations come from the DFT code's own form of intrinsic atomic orbitals, and bond orders are Wiberg–Mayer indices in similar orbitals.", "spin_orbit_coupling": "Its shift is that of self-consistent two-component PBE0, in a triple-zeta basis with spin–orbit core potentials on heavy atoms. A light degenerate radical has its first-order lowering instead, and a free F, Cl or Br atom has its hydride's shift plus that lowering (an atom's from the DFT code's built-in PBE atom)."}, "check_against_measurements": "On 36 measured main-group bond enthalpies (nearly all to H, halogens or alkyls, and none of them to Ga or In), ωB97M-V is off by a mean of 10 kJ/mol (3.1%), and passes the marks that were set beforehand. Its changes between like molecules are 18% off, and 40 of the 40 clear ones have the right sign. The other methods' mean errors are PBE0-D3(BJ) 4.7% on 39, r²SCAN-D4 5.4% on 39, ωB97M(2) 3.3%, CCSD(T) 3.3% on 38. Cases that the two ωB97M functionals were probably fitted to don't count for those.", "check_of_the_search": "Of 139 random reactions that were searched again, with 2.5 times the effort and other random starts, 0 of 263 species and 2 of 32 saddles came out over 4 kJ/mol lower. The largest fall in a barrier was 41 kJ/mol (13%). The reaction enthalpies moved by a mean of 0.1 kJ/mol (0.04%). That leaves out 1 whose repeat hadn't ended.", "products_less_reactants": {"enthalpy_at_298_K_kJ_per_mol": {"ωB97M-V": 280.0, "PBE0-D3(BJ)": 267.1, "r²SCAN-D4": 243.7, "ωB97M(2)": 285.2, "CCSD(T)": 281.0}, "agreement": "The 5 values agree on its sign. They span 41 kJ/mol, or 15% of ωB97M-V's.", "its_parts_kJ_per_mol": {"ωB97M-V electronic energy": 294.5, "spin–orbit shift": -0.1, "PBE0-D3(BJ) zero-point energy": -18.2, "heating to 298 K": 3.8}, "PBE0-D3(BJ)_entropy_at_298_K_J_per_mol_K": 164, "ωB97M-V_Gibbs_energy_at_1_bar_kJ_per_mol": {"298 K": 231, "500 K": 196, "700 K": 162}, "D3(BJ)_dispersion's_part_of_PBE0's_value_kJ_per_mol": 6.8}, "the_broken_bond_in_PBE0-D3(BJ)": {"ligand": "Me", "distances_Å": {"Sn–C": 2.132}, "bond_order": 0.88, "relaxed_force_constant_N_per_m": 224, "ligand's_intrinsic_charge_e": -0.28, "ligand's_Bader_charge_e": -0.37, "electronic_energy_to_part_the_unrelaxed_fragments_kJ_per_mol": 340, "their_relaxation_afterwards_kJ_per_mol": {"the rest": -27, "the ligand": -31}}, "ceilings_on_the_rate": {"method": "A rough ceiling, as no path was searched: the equilibrium constant, times the rate at which the two products would rejoin if every collision of hard spheres 5 Å across did so, and at most kT/h. A barrier to rejoining, a change of spin or the need to line up makes the real rate lower, perhaps by powers of ten. It's the forward rate alone, in the high-pressure limit, so a small molecule at a reactor's pressure can be far slower, and a surface far faster. The rates aren't checked against measurements, and an error of 10 kJ/mol changes one 8-fold at 300 °C. The methods share their entropies, whose error can be tenfold too, and isn't in the spread.", "200 °C": {"log10_of_the_rate_per_s": {"ωB97M-V": -12.2, "PBE0-D3(BJ)": -10.8, "r²SCAN-D4": -8.2, "ωB97M(2)": -12.8, "CCSD(T)": -12.3}, "spread_across_methods_in_powers_of_ten": 4.6, "in_ωB97M-V": {"set_by": "the products' parting", "ΔH_kJ_per_mol": 280, "log10_of_the_prefactor_of_exp(−ΔH/RT)_per_s": 18.7}}, "300 °C": {"log10_of_the_rate_per_s": {"ωB97M-V": -6.8, "PBE0-D3(BJ)": -5.6, "r²SCAN-D4": -3.5, "ωB97M(2)": -7.3, "CCSD(T)": -6.9}, "spread_across_methods_in_powers_of_ten": 3.8, "in_ωB97M-V": {"set_by": "the products' parting", "ΔH_kJ_per_mol": 279, "log10_of_the_prefactor_of_exp(−ΔH/RT)_per_s": 18.7}}, "400 °C": {"log10_of_the_rate_per_s": {"ωB97M-V": -3.0, "PBE0-D3(BJ)": -2.0, "r²SCAN-D4": -0.2, "ωB97M(2)": -3.4, "CCSD(T)": -3.1}, "spread_across_methods_in_powers_of_ten": 3.2, "in_ωB97M-V": {"set_by": "the products' parting", "ΔH_kJ_per_mol": 279, "log10_of_the_prefactor_of_exp(−ΔH/RT)_per_s": 18.6}}}, "species": [{"species": "SnMe2(NH2)2", "name": "diamidodimethyltin", "formula": "C2H10N2Sn", "spin": "singlet", "starts_relaxed": {"by the learned potential": 32, "by DFT, until clearly higher": 3}, "in_PBE0-D3(BJ)": {"bonds_to_the_centre": [{"ligand": "Me", "count": 2, "distances_Å": {"Sn–C": 2.131}, "bond_order": 0.88, "relaxed_force_constant_N_per_m": 224, "ligand's_intrinsic_charge_e": -0.28}, {"ligand": "NH2", "count": 2, "distances_Å": {"Sn–N": 2.045}, "bond_order": 0.81, "relaxed_force_constant_N_per_m": 246, "ligand's_intrinsic_charge_e": -0.41}], "angles_degrees": {"C–Sn–C": [118], "C–Sn–N": [106], "N–Sn–N": [116]}, "centre's_charge_e": {"intrinsic": 1.38, "Bader": 1.88}, "dipole_moment_D": 0.71, "highest_filled_level_eV": -6.58, "orbital_gap_eV": 6.01, "zero_point_energy_kJ_per_mol": 320.8, "entropy_at_298_K_J_per_mol_K": 410, "strongest_harmonic_infrared_bands_[cm⁻¹,km/mol]": [[175, 86], [506, 306], [615, 75], [772, 59], [841, 54]], "atoms_Å": "Sn 0.000 0.000 0.000; C -0.044 0.647 -2.030; H -0.384 -0.164 -2.672; H 0.956 0.948 -2.345; H -0.716 1.498 -2.136; C -1.838 -0.642 0.868; H -2.566 0.168 0.842; H -2.230 -1.498 0.321; H -1.676 -0.934 1.906; N 0.605 1.620 1.091; H 1.478 2.026 0.780; H 0.699 1.439 2.082; N 1.241 -1.625 0.049; H 1.348 -2.035 0.968; H 2.171 -1.448 -0.307"}}, {"species": "SnMe(NH2)2", "name": "diamido(methyl)tin", "formula": "CH7N2Sn", "spin": "doublet", "⟨S²⟩_in_ωB97M-V": 0.756, "starts_relaxed": {"by the learned potential": 32, "by DFT, until clearly higher": 1}, "in_PBE0-D3(BJ)": {"bonds_to_the_centre": [{"ligand": "Me", "count": 1, "distances_Å": {"Sn–C": 2.167}, "bond_order": 0.89, "relaxed_force_constant_N_per_m": 180, "ligand's_intrinsic_charge_e": -0.26}, {"ligand": "NH2", "count": 2, "distances_Å": {"Sn–N": 2.053}, "bond_order": 0.91, "relaxed_force_constant_N_per_m": 230, "ligand's_intrinsic_charge_e": -0.35}], "angles_degrees": {"C–Sn–N": [104, 106], "N–Sn–N": [100]}, "centre's_charge_e": {"intrinsic": 0.97, "Bader": 1.37}, "centre's_intrinsic_spin_population": 0.56, "dipole_moment_D": 1.5, "highest_filled_level_eV": -5.3, "orbital_gap_eV": 2.67, "zero_point_energy_kJ_per_mol": 224.4, "entropy_at_298_K_J_per_mol_K": 380, "strongest_harmonic_infrared_bands_[cm⁻¹,km/mol]": [[513, 90], [535, 135], [608, 85], [722, 24], [1554, 26]], "atoms_Å": "Sn 0.000 0.000 0.000; C -0.666 -0.072 -2.061; H -0.848 0.959 -2.369; H 0.106 -0.515 -2.687; H -1.581 -0.656 -2.141; N 1.578 1.313 0.051; H 1.570 1.899 0.877; H 2.492 0.881 -0.003; N -1.431 1.114 0.952; H -2.379 0.794 0.793; H -1.311 1.200 1.953"}}, {"species": "Me", "name": "methyl radical", "formula": "CH3", "smiles": "[CH3]", "spin": "doublet", "⟨S²⟩_in_ωB97M-V": 0.753}], "run_times": ["search over shapes, conformers and spins, with the learned potential OrbMol-v2, 3 runs (4 to 15 atoms): 14 to 136 s each on 4 vCPUs (AMD EPYC).", "PBE0-D3(BJ) relaxations and vibrations, in the DFT code (15 atoms): 192 s on 8 vCPUs (AMD EPYC).", "single points in four functionals, with PBE0's charges and bond orders, in the DFT code (15 atoms): 101 s on 8 vCPUs (AMD EPYC).", "PBE0-D3(BJ) relaxations and vibrations, in the DFT code, 2 runs (4 to 11 atoms): 14 to 176 s each on 4 vCPUs (AMD EPYC, Intel Xeon).", "single points in four functionals, with PBE0's charges and bond orders, in the DFT code, 2 runs (4 to 11 atoms): 15 to 62 s each on 4 vCPUs (AMD EPYC).", "PBE0 single points without and with spin–orbit coupling, in the DFT code, 3 runs (4 to 15 atoms): 3 to 50 s each on 4 vCPUs (AMD EPYC).", "CCSD(T) in a triple-zeta basis, and MP2 in a quadruple-zeta one, in the DFT code, 2 runs (11 to 15 atoms): 87 to 109 s each on 16 vCPUs (AMD EPYC).", "CCSD(T) in a triple-zeta basis, and MP2 in a quadruple-zeta one, in the DFT code (4 atoms): 4 s on 4 vCPUs (AMD EPYC).", "PBE0-D3(BJ) single points of the two unrelaxed fragments, in the DFT code (11 atoms): 8 s on 4 vCPUs (AMD EPYC)."]}